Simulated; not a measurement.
{"formula": "Ir", "space_group": "Fm-3m", "property": "electron–phonon coupling and superconductivity", "method": {"name": "Harmonic phonons and their coupling to the electrons by linear response in PBEsol, with spin–orbit coupling, and then the isotropic Eliashberg equations, with an assumed μ* of 0.13, the conventional value (arXiv:cond-mat/9604124), which we take at the phonons' root mean square energy", "program": "dft", "known_error": "In our tests on 11 heavy superconductors it gave 0.4 to 3.4 times the measured transition temperatures, and typically 0.8 times."}, "notes": ["The mesh of phonons stands for a supercell 14 Å wide. The electrons' smearing of 0.4 eV, with which the phonons were calculated, can hide a weak charge-density wave.", "Our own script gets the gap at 0 K, which is Δ and not 2Δ, from the isotropic transition by Mitrović's fit, the coherence length from that gap, and the penetration depth from λ and the plasma energy, as means over directions for a crystal without defects.", "It's in PBEsol since the DFT code's linear response in r²SCAN doesn't take spin–orbit coupling."], "caution": "Some of these results are doubtful; see the notes after them.", "structure": {"cell": {"a": 3.844}, "sites": [["Ir", "4a", 0, 0, 0]], "relaxed_in": "r²SCAN", "starting_structure": "a measured one from the Crystallography Open Database"}, "values": {"electron_phonon_coupling_lambda": 0.4, "most_strongly_coupled_share_of_the_zone_that_gives_half_of_lambda_percent": 36, "superconducting_temperature_K": 0.37, "superconducting_temperature_at_other_mu_star_K": {"0.10": 0.87, "0.16": 0.12}, "superconducting_temperature_anisotropic_K": 0.41, "superconducting_temperature_by_mcmillans_formula_K": 0.4, "superconducting_temperature_by_allen_and_dynes_formula_K": 0.41, "superconducting_gap_meV": 0.056, "london_penetration_depth_nm": 23, "coherence_length_nm": 2100, "sommerfeld_coefficient_with_phonon_enhancement_mJ_per_K2_per_mol_of_formula_units": 3.0, "states_of_both_spins_at_fermi_level_per_eV_per_atom": 0.89, "plasma_energy_eV": 10.1, "root_mean_square_fermi_speed_1e6_m_per_s": 0.78, "coupling_weighted_logarithmic_mean_phonon_energy_meV": 18, "coupling_weighted_root_mean_square_phonon_energy_meV": 19, "lambda_times_mean_square_phonon_energy_meV2": 140, "phonon_energy_below_which_half_of_lambda_lies_meV": 18, "highest_phonon_energy_meV": 24}, "measured": ["The measured resistivity is 5.2 μΩ cm, extrapolated to the bulk, at 295 K, by fitting resistivity against thickness, on single-crystal films (Jog and Gall, Journal of Applied Physics, 2021).", "The measured electron–phonon coupling is 0.34, by McMillan's formula from the critical temperature (quoted by Gutowska et al., arXiv:2108.03692, 2021).", "The measured superconducting critical temperature is 0.112 K (quoted by Safonova et al., Materials, 2023).", "The measured Sommerfeld coefficient is 3.14 mJ/K² per mole of formula units, from 1.2 to 20 K, from the heat capacity (quoted by Furukawa et al., Journal of Physical and Chemical Reference Data, 1974).", "A measured resistivity includes scattering by defects, and in a magnet by spins.", "The coupling isn't measured directly. It is fitted to a tunnelling spectrum, or worked out from the critical temperature with an assumed Coulomb repulsion.", "A measured coefficient includes the enhancement of the electrons' mass by phonons and by spin fluctuations.", "Measured: Sommerfeld coefficient 3.19 mJ/(K²·mol of atoms) (A1).", "Measured: Sommerfeld coefficient 3.2 mJ/(K²·mol of atoms) (fcc).", "Measured: Sommerfeld coefficient 3.1 mJ/(K²·mol of atoms) (fcc).", "Measured: electron–phonon coupling constant 0.34 (by McMillan's formula).", "Measured: electron–phonon coupling constant 0.34 (by McMillan's formula, inverted McMillan formula from Tc and the Debye temperature).", "Measured: superconducting temperature 0.1125 K (A1).", "Measured: superconducting temperature 0.113 K."], "ground_state": {"method": "r²SCAN", "program": "dft", "energy_above_hull_meV_per_atom": 0, "magnetic_order": "none"}, "notes_on_the_results": {"notes": ["The values aren't for the structure given, but for the one to which it relaxes again in PBEsol without spin–orbit coupling, where its volume is 1.1% smaller.", "The anisotropic transition temperature is from equations that let the gap vary over the Fermi surface, and follow the density of states away from the Fermi level. At a quarter of that temperature, the middle 90% of the states at the Fermi level have gaps of 0.049 to 0.071 meV, a spread of 36% of their mean. With a transition under 1 K, that spread is unsure, and isn't among the values.", "With an eighth of the points on the mesh for the Fermi surface, λ comes out within 1%, and the transition within 0.1 K. The full mesh's density of states is within 3% of the converged one. The phonons' own mesh wasn't refined. The phonons were calculated directly at none of the wavevectors that would double the primitive cell, so an instability there could be missed.", "The remaining notes are on the crystal's structure and ground state.", "Learned potentials relaxed some other structures of this formula and put them higher, and DFT didn't calculate them, so one may still be lower."]}, "run_times": {"this_property": ["PBEsol single point (1 atom, 9×9×9 k-mesh): 1 s on 4 vCPUs (AMD EPYC).", "PBEsol relaxation, 2 runs (1 atom): 4 s (18×18×18 k-mesh, 5 steps) and 7 s (24×24×24 k-mesh, 4 steps) on 4 vCPUs.", "PBEsol+SOC DFPT electron–phonon coupling with its ground state, Boltzmann resistivity and Eliashberg equations (1 atom, 15×15×15 k-mesh, 5×5×5 q-mesh, 44×44×44 fine k- and q-mesh): 5.3 min on 60 vCPUs (AMD EPYC).", "Together these used 5.3 vCPU-hours."]}}